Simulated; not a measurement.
{"formula": "Eu4OBr6", "space_group": "P6_3mc", "property": "lattice thermal conductivity", "of": {"temperature_K": 600}, "method": {"name": "the phonons' Boltzmann equation with three-phonon, four-phonon and isotope scattering but none by spins, and wave-like tunnelling between branches, on forces from r²SCAN+rVV10", "program": "The DFT code, phono3py 4.13 and FourPhonon 1.3, with our own scripts for the force constants", "known_error": "In our tests near 300 K, some in PBEsol, crystals that were too anharmonic for this method or had imaginary modes came out at 0.3 to 4 times the measured value."}, "notes": ["The forces are those of the ferromagnetic state that was calculated, at 0 K. Heat that the spins carry is left out, and so is their scattering of phonons. That scattering would lower the lattice's part, above all where the spins are disordered. In our test at 300 K, MnF₂, MnO and MnTe, and NiO and Fe₂O₃ with a U, came out at 0.7 to 1.4 times their measured conductivities, but Cr₂O₃ at 3.4 times.", "An element's sites are numbered in the order in which the structure lists them.", "Wavevectors q are in the reciprocal axes of the conventional cell.", "The remaining notes are on the crystal's structure and ground state.", "r²SCAN can make the volume of a compound of divalent Eu 5% too small.", "r²SCAN puts europium's filled 4f states too high, so the real gap may be much wider than r²SCAN's.", "r²SCAN+rVV10 can choose the wrong magnetic order, or give one to a crystal that really has none."], "caution": "Some of these results are doubtful; see the notes after them.", "values": {"conductivity_W_per_m_K": null}, "structure": {"cell": {"a": 9.734, "c": 7.421}, "sites": [["Eu", "2b", "1/3", "2/3", 0], ["Eu", "6c", 0.2002, 0.7998, 0.4151], ["O", "2b", "1/3", "2/3", 0.3149], ["Br", "6c", 0.1376, 0.8624, 0.028], ["Br", "6c", 0.4668, 0.5332, 0.7102]], "relaxed_in": "r²SCAN+rVV10", "starting_structure": "a measured one from the Crystallography Open Database"}, "ground_state": {"method": "r²SCAN+rVV10", "program": "dft", "energy_above_hull_meV_per_atom": 0, "magnetic_order": "ferromagnetic"}, "notes_on_the_results": {"notes": ["The conductivity isn't settled, since in displacements as large as thermal motion's at 600 K the cubic forces are 30.1% of the harmonic ones, and we trust force constants of the lattice at rest only up to 30%. The fitted force constants give no imaginary phonon.", "Its phonons' widths are on average 8.4% of their frequencies, where we trust this perturbation theory only up to 8%. Without four-phonon scattering, whose calculated rates are unsure once they are so high, the mean width would be 5.3%. The solution itself came to 0.41 W/(m K), as a mean over directions. That and the figures below may be far off, and count as no values. In our tests, crystals that were too anharmonic mostly came out at 0.4 to 0.9 times their measured conductivities, but CuI at 4 times. The force constants were fitted to the forces in 64 randomly displaced supercells, with Born charges found by perturbation theory with PBEsol+U, on the crystal as relaxed in that, with a U of 8.8 eV on Eu.", "By direction, the solution came to 0.42 W/(m K) in the plane of a and b, and 0.39 along c.", "The heat capacity is 1.48 MJ/(m³ K). In displacements as large as classical thermal motion's, the cubic forces are 30% of the harmonic ones. The strongest bonds set that figure, which says little of a loosely held atom. Over all the modes, most of which carry little heat, the phonons' widths are on average 8.4% of their frequencies, and would be 5.3% without four-phonon scattering. Four-phonon collisions make 18% of the scattering of those that carry the heat.", "Half of the heat is carried by phonons below 24 cm⁻¹, and nine tenths below 87, in a spectrum that reaches 379 and whose widest gap runs from 161 to 349. Half is carried by free paths of over 7.3 nm, in modes that hold 0.48% of the heat capacity. Half is carried by phonons that are faster than 1.5 km/s, and half by those that live longer than 4.6 ps. These medians follow whichever modes still carry the heat, so more scattering can raise them.", "By frequency, in steps of 20 cm⁻¹ from zero, the shares of the heat are 42, 36, 5, 5, 5, 2 and 3%, with 3% above 140. By branch, counted from the lowest at each wavevector, the first 6 carry 23, 24, 29, 2, 1 and 1%, and the other 60 together 20%.", "These are the 8 modes with the largest shares of the heat on this mesh of 343 wavevectors, each with its number of equivalent wavevectors, its frequency, speed and lifetime, and their joint share: branch 3 at q = (1/7, 0, 0), ×6, 18 cm⁻¹, 3.1 km/s, 11 ps, 9.4%; branch 3 at q = (1/7, 0, 1/7), ×12, 25 cm⁻¹, 2.7 km/s, 6.4 ps, 8.5%; branch 2 at q = (1/7, 0, 1/7), ×12, 14 cm⁻¹, 1.6 km/s, 11 ps, 5.1%; branch 1 at q = (1/7, 0, 0), ×6, 9 cm⁻¹, 1.5 km/s, 25 ps, 5.1%; branch 3 at q = (0, 0, 1/7), ×2, 19 cm⁻¹, 3.0 km/s, 11 ps, 4.0%; branch 1 at q = (1/7, 0, 1/7), ×12, 13 cm⁻¹, 1.5 km/s, 8.7 ps, 3.5%; branch 2 at q = (1/7, 0, 0), ×6, 9 cm⁻¹, 1.6 km/s, 14 ps, 3.3%; branch 2 at q = (1/7, 1/7, 1/7), ×12, 19 cm⁻¹, 1.5 km/s, 6.2 ps, 2.0%. The modes nearest Γ also stand for the longer waves that the mesh misses, so their shares, and those of the lowest frequencies, depend on the mesh. The four-phonon rates are sampled at random, so the lifetime and share of a mode that is scattered mostly that way can be far off.", "It would be 23% higher without four-phonon scattering, the same with one isotope of each element, and the same by relaxation times. Tunnelling between modes gives 49% of it, or 0.20 W/(m K), which is left out of the shares of the heat above. Our own correction for the longest sound waves, which phono3py's mesh samples poorly, gives 9% of the conductivity. In grains of 100 nm, whose walls scatter every phonon, it is 0.39 W/(m K), or 95% as much. That includes 0.20 W/(m K) of tunnelling, which was calculated again with the walls' scattering added to the modes' widths. Of the heat in those grains, tunnelling aside, half is carried below 25 cm⁻¹ and nine tenths below 93, and the lowest three branches carry 73%. With tunnelling, the conductivity within such a grain is 0.40 W/(m K) along a, 0.40 along b and 0.37 along c. Tunnelling isn't calculated again for the mean values without four-phonon scattering and with one isotope of each element, but is held at 0.20 W/(m K).", "By the fitted force constants, the lowest optical mode at Γ is 40 cm⁻¹, moving the atoms mostly perpendicular to c, with 73% of its kinetic energy on Eu (64% on Eu1) and 27% on Br (20% on Br2); and the lowest mode of the waves that double the cell, at M, is 24 cm⁻¹, moving the atoms mostly along c, with 56% of its kinetic energy on Eu (40% on Eu2 and 16% on Eu1) and 42% on Br (22% on Br2 and 20% on Br1). Under 40 cm⁻¹ the fit can be off by tens of cm⁻¹, and can hide a weak instability. A mode can be low because its atoms are heavy, so these shares needn't show which atom is held most loosely.", "At 600 K its phonons are strongly damped. Heat then also shifts their frequencies, which is left out, and can change the value by a third or more.", "A separate calculation of its harmonic spectrum, by frozen waves, found no imaginary mode at its own wavevectors."]}, "run_times": {"this_property": ["Drawing of randomly displaced supercells: 2 s on 4 vCPUs (AMD EPYC).", "r²SCAN+rVV10 single point, 68 runs (spin-polarised): from 37 s (66 atoms, 3 k-points) to 5.6 min (110 atoms, 12 k-points) on 16 vCPUs (AMD EPYC), summing to 90 min.", "PBEsol+U single point, 2 runs (22 atoms, spin-polarised): 42 s (3×3×3 k-mesh) and 59 s (80 k-points) on 4 vCPUs (AMD EPYC).", "PBEsol+U relaxation (22 atoms, 3×3×3 k-mesh, spin-polarised, 4 steps): 22 s on 16 vCPUs (AMD EPYC).", "PBEsol+U single point with band energies, 2 runs (22 atoms, 80 k-points, spin-polarised): 53 s (bands at 40 k-points) and 60 s (bands at 26 k-points) on 16 vCPUs (AMD EPYC).", "PBEsol+U DFPT permittivity and Born charges with their ground state (22 atoms, 3×3×3 k-mesh, further k-points of its own for the field's response, spin-polarised): 69 s on 16 vCPUs (AMD EPYC).", "phono3py and FourPhonon, phonon Boltzmann transport with three-phonon scattering and randomly sampled four-phonon processes, after a fit of force constants to given forces (22 atoms, 343 three-phonon q-points): 4.3 min on 16 vCPUs (AMD EPYC).", "Together these used 26 vCPU-hours."]}}